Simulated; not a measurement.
{"formula": "Co5Ni6Rh", "space_group": "Cmmm", "property": "Bader charges", "method": {"name": "r²SCAN, with Bader's analysis of the density", "program": "our DFT code", "known_error": "In our tests on over 100 crystals, our DFT code's and VASP's mean charges of an element differed by 0.01 e in the median, and by about 0.3 e at most, in perchlorates, where our DFT code's match a calculation with all the electrons."}, "notes": ["Sites are numbered by element in the order of the structure's list, and are given only where an element's atoms differ by 0.05 e or more.", "A Bader charge is not an oxidation state: in a salt it's usually smaller, and in an alloy it also counts how the atoms share the space.", "Our own script averages the atoms' charges, and gives any maximum of the density on a bond between two like atoms of a non-metal or metalloid to those atoms.", "Electrons between the atoms, as in an electride, count as an atom's unless the density has a maximum there.", "The remaining notes are on the crystal's structure and ground state.", "r²SCAN puts the magnetic metals Cr, Fe and Co too low in energy beside many of their compounds, so one that has been made can seem unstable, most of all where that element is among its competing phases.", "r²SCAN can give a metal moments that are too large, or that the real one lacks, and can choose the wrong order."], "caution": "The crystal's structure or ground state is in some doubt; see the notes after the results.", "structure": {"cell": {"a": 3.48, "b": 10.431, "c": 7.25}, "sites": [["Co", "2a", 0, 0, 0], ["Co", "4i", 0, 0.3339, 0], ["Co", "4j", 0, 0.3281, 0.5], ["Ni", "4l", 0, 0.5, 0.2438], ["Ni", "8n", 0, 0.168, 0.2457], ["Rh", "2d", 0, 0, 0.5]], "relaxed_in": "r²SCAN", "starting_structure": "a calculated one from the Alexandria database"}, "values": {"mean_charges_e": {"Co": 0.18, "Ni": -0.09, "Rh": -0.4}, "charges_of_unlike_sites_e": {"Co1": 0.14, "Co2": 0.15, "Co3": 0.23}, "mean_basin_volumes_Å3": {"Co": 10.5, "Ni": 10.8, "Rh": 14.4}}, "ground_state": {"method": "r²SCAN", "program": "our DFT code", "energy_above_hull_meV_per_atom": 12, "magnetic_order": "ferromagnetic"}, "notes_on_the_results": {"notes": ["The remaining notes are on the crystal's structure and ground state.", "The ground state leaves out spin–orbit coupling, which is strong on Rh, and can change or remove the moments, and with them the order and any gap."]}, "run_times": {"this_property": ["Our DFT code, r²SCAN single point with Bader charges (12 atoms, 750 k-points, spin-polarised): 2.4 min on 16 vCPUs (Intel Xeon)."]}}